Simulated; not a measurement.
{"formula": "Ta4SiC2P", "space_group": "P-6m2", "property": "relaxed structure and formation energy", "method": {"name": "r²SCAN", "program": "dft", "known_error": "On alloys and other crystals with few anions or none in our tests, it missed measured formation enthalpies by 0.05 eV per atom and volumes by 1.5% on average. Its competing phases and elements may have used any of our builds. Put on one zero, their energies agreed within 0.13 meV per atom in nine of ten, but about one magnetic run in fifty ended in another state."}, "notes": ["A learned potential took the relaxation's first steps, and DFT finished it. No distortion of lower symmetry was looked for, except any that an order of spins or orbitals brings, so the crystal may be unstable against one.", "The values with spin–orbit coupling rest on a further run, with no atom moved. All the others leave it out.", "The hull is built from a list of measured and predicted phases of these elements, in the same method. Most of those were relaxed by a learned potential and then loosely by DFT, which in a few left the potential's cell as it was.", "In our tests the cohesive energies of 22 transition metals missed by 0.4 eV per atom on average, and a compound carries its elements' errors in proportion.", "The states at the Fermi level are averaged over about 0.1 eV.", "A label such as Ta1 counts that element's sites, in the structure's order.", "Our list of phases has no other structure of this formula, so none was compared."], "values": {"formation_energy_eV_per_atom": -0.705, "energy_above_hull_meV_per_atom": 45, "cohesive_energy_eV_per_atom": 7.59, "band_gap_eV": 0.0, "states_at_fermi_level_per_eV_per_atom": 0.25, "unenhanced_sommerfeld_coefficient_mJ_per_K2_per_mol_of_atoms": 0.6, "density_g_per_cm3": 12.31, "volume_Å3_per_atom": 13.61, "magnetic_order": "none", "formation_energy_with_spin_orbit_eV_per_atom": -0.701, "band_gap_with_spin_orbit_eV": 0.0, "states_at_fermi_level_with_spin_orbit_per_eV_per_atom": 0.26, "dimensions_of_bonding": 3, "is_polar": false, "nearest_neighbours_Å": {"Ta–C": 2.21, "Ta–P": 2.56, "Ta–Si": 2.63}, "neighbours": {"Ta1": "3 C at 2.22 Å, 3 P at 2.56 Å and 10 Ta (3 at 2.99, 6 at 3.27 and 1 at 3.45 Å) [TaC₃P₃ octahedron, angles 80 to 95°]", "Ta2": "3 C at 2.21 Å, 3 Si at 2.63 Å and 9 Ta (3 at 2.99 and 6 at 3.27 Å)", "Si": "6 Ta at 2.63 Å [trigonal prism]", "C": "6 Ta (3 at 2.21 and 3 at 2.22 Å)", "P": "6 Ta at 2.56 Å"}, "shortest_distances_of_other_pairs_Å": {"Si–Si": 3.27}, "lowest_mixture_of_other_formulas": [{"formula": "Ta6C5", "space_group": "P3_112", "share_of_atoms": 0.55, "formation_energy_eV_per_atom": -0.718, "structure_is_by_analogy": true}, {"formula": "TaP", "space_group": "I4_1md", "share_of_atoms": 0.25, "formation_energy_eV_per_atom": -1.028, "structure_is_from": "the Materials Project"}, {"formula": "TaSi2", "space_group": "P6_422", "share_of_atoms": 0.171, "formation_energy_eV_per_atom": -0.46, "structure_is_from": "the Materials Project"}, {"formula": "Ta5Si3", "space_group": "I4/mcm", "share_of_atoms": 0.029, "formation_energy_eV_per_atom": -0.669, "structure_is_from": "the Materials Project"}], "energy_above_that_mixture_meV_per_atom": 45}, "structure": {"cell": {"a": 3.27, "c": 11.758}, "sites": [["Ta", "2g", 0, 0, 0.3534], ["Ta", "2h", "1/3", "2/3", 0.1556], ["Si", "1a", 0, 0, 0], ["C", "2i", "2/3", "1/3", 0.2534], ["P", "1d", "1/3", "2/3", 0.5]], "relaxed_in": "r²SCAN", "before_relaxation": {"source": "a calculated one from the Open Quantum Materials Database", "space_group": "P-6m2", "cell": {"a": 3.273, "c": 11.865}, "sites": [["Ta", "2g", 0, 0, 0.3534], ["Ta", "2h", "1/3", "2/3", 0.1563], ["Si", "1a", 0, 0, 0], ["C", "2i", "2/3", "1/3", 0.2537], ["P", "1d", "1/3", "2/3", 0.5]]}}, "notes_on_the_results": {"notes": ["Through its 3 C and 3 P, Ta1 shares a face with 1 Ta, edges with 9 Ta, and corners with 9 Ta (Ta–C/P–Ta 137 to 179°). Through its 3 C, Ta2 shares edges with 3 Ta, and corners with 9 Ta (Ta–C–Ta 95 to 179°). That count leaves out Si.", "The formation energy is relative to bcc Ta, diamond Si, graphite and black P (measured enthalpies usually start from red P or else from white P, which lies higher).", "No lower state came from starting with parallel spins."]}, "run_times": {"relaxation_and_ground_state": ["The learned potential PET-MAD, first guess at the structure, which DFT may not use (8 atoms): 14 s on 4 vCPUs (AMD EPYC).", "r²SCAN single point, 5 runs (8 atoms): from 6 s (363 k-points, light settings) to 12 s (1,125 k-points) on 4 vCPUs (AMD EPYC), summing to 47 s.", "r²SCAN relaxation (8 atoms, 576 k-points, 5 steps): 21 s on 4 vCPUs (AMD EPYC).", "r²SCAN single point with band energies (8 atoms, 576 k-points, bands at 184 k-points): 19 s on 4 vCPUs (AMD EPYC).", "r²SCAN single point with density of states (8 atoms, 243 k-points, 1,944-point k-mesh for the density of states): 11 s on 4 vCPUs (AMD EPYC).", "r²SCAN+SOC single point with density of states (8 atoms, 243 k-points, 1,944-point k-mesh for the density of states): 18 s on 16 vCPUs (AMD EPYC).", "Together these used 12 vCPU-minutes."]}}